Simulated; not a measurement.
{"formula": "NaPuSn2Te4", "space_group": "P2/m", "property": "band gap", "method": {"name": "HSE06, without phonons or spin–orbit coupling", "program": "dft", "known_error": "We have no test on such magnets, and in our tests on four magnetic dioxides of actinides HSE06 missed the measured gap by 0.3 eV on average."}, "notes": ["Whether the gap is direct is judged in the zone of the magnetic cell, which is twice as large as the crystal's primitive cell and folds its bands.", "Spin–orbit coupling, which is left out, splits the 5f bands of plutonium, and may change this gap markedly.", "HSE06 with spin–orbit coupling isn't set up here for magnets.", "The remaining notes are on the crystal's structure and ground state.", "A partly filled 5f shell has several states in r²SCAN, and a calculation can end in one that is up to 0.1 eV per atom above the lowest, with another gap and another ranking of the magnetic orders.", "Spin–orbit coupling, which is left out, splits the 5f bands of plutonium, and may change the band gap markedly.", "r²SCAN+rVV10 can choose the wrong magnetic order, or give one to a crystal that really has none."], "caution": "The crystal's structure or ground state is in some doubt; see the notes after the results.", "values": {"band_gap_eV": 1.0, "gap_type": "indirect", "least_direct_gap_eV": 1.13, "band_gap_with_spin_orbit_eV": null}, "structure": {"cell": {"a": 7.715, "b": 4.478, "c": 7.876, "beta": 108.83}, "sites": [["Na", "1a", 0, 0, 0], ["Pu", "1e", 0.5, 0.5, 0], ["Sn", "1f", 0, 0.5, 0.5], ["Sn", "1g", 0.5, 0, 0.5], ["Te", "2m", 0.2544, 0, 0.7519], ["Te", "2n", 0.2565, 0.5, 0.2493]], "relaxed_in": "r²SCAN+rVV10", "starting_structure": "a calculated one from the Alexandria database"}, "ground_state": {"method": "r²SCAN+rVV10", "program": "dft", "energy_above_hull_meV_per_atom": 54, "band_gap_eV": 0.23, "magnetic_order": "antiferromagnetic"}, "notes_on_the_results": {"notes": ["The remaining notes are on the crystal's structure and ground state.", "The ground state's moments on plutonium are the spins alone, without the orbital moments that spin–orbit coupling brings. The real moments on plutonium, and their order, may be quite different, or they may vanish."]}, "run_times": {"this_property": ["HSE06 single point with band energies (16 atoms, 18 k-points, bands at 10 k-points, spin-polarised): 42 min on 16 vCPUs (Intel Xeon).", "HSE06 single point with band energies (16 atoms, 18 k-points, bands at 10 k-points, spin-polarised): 15 min on 32 vCPUs (Intel Xeon).", "PBEsol+U single point, 3 runs (16 atoms, 6 k-points, spin-polarised): 24 s to 2.7 min each on 4 vCPUs (Intel Xeon), summing to 3.8 min.", "PBEsol+U search for the lowest filling of the orbitals (16 atoms, 6 k-points, spin-polarised, light settings): 11 min on 4 vCPUs (Intel Xeon).", "Together these used 20 vCPU-hours."]}}